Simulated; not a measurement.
{"formula": "ScSbO4", "space_group": "I4_1md", "property": "electric field gradients and quadrupole couplings", "method": {"name": "r²SCAN", "program": "dft", "known_error": "In our tests on 74 crystals, 83 quadrupole couplings of various elements lay typically 10% from the measured ones, and within 25% four times in five, though small ones can be far off."}, "notes": ["The gradients are for atoms at rest. Vzz is the tensor's principal value of largest size. A coupling is the size of eQVzz/h, for the isotope's tabulated quadrupole moment Q (Stone, IAEA, INDC(NDS)-0833, 2021). A site's number counts its element's sites in the structure's order.", "Spin–orbit coupling is left out, which can move the gradients at and beside Sb. In our tests it moved some heavy elements' by next to nothing, and Bi's in Bi₂Se₃ by over half.", "The remaining notes are on the crystal's structure and ground state.", "The gap in r²SCAN is typically 20 to 30% too narrow, by our tests."], "values": {"sites": {"Sc": {"Vzz_1e21_V_per_m2": 5.18, "asymmetry": 0.5, "isotope": "45Sc", "quadrupole_coupling_size_MHz": 27.5, "highest_NQR_line_MHz": 5.74}, "Sb": {"Vzz_1e21_V_per_m2": 11.0, "asymmetry": 0.23, "Vzz_axis": "at right angles to c (towards a neighbouring O)", "isotope": "121Sb", "quadrupole_coupling_size_MHz": 145, "highest_NQR_line_MHz": 42.9}, "O1": {"Vzz_1e21_V_per_m2": 11.3, "asymmetry": 0.67, "isotope": "17O", "quadrupole_coupling_size_MHz": 7.01, "highest_NQR_line_MHz": 1.96}, "O2": {"Vzz_1e21_V_per_m2": 9.18, "asymmetry": 0.34, "isotope": "17O", "quadrupole_coupling_size_MHz": 5.68, "highest_NQR_line_MHz": 1.67}}}, "structure": {"cell": {"a": 6.675, "c": 6.382}, "sites": [["Sc", "4a", 0, 0, 0], ["Sb", "4a", 0, 0, 0.4827], ["O", "8b", 0, 0.1926, 0.7264], ["O", "8b", 0, 0.1941, 0.2566]], "relaxed_in": "r²SCAN", "starting_structure": "a calculated one from the Open Quantum Materials Database"}, "ground_state": {"method": "r²SCAN", "program": "dft", "energy_above_hull_meV_per_atom": 23, "magnetic_order": "none"}, "notes_on_the_results": {"notes": ["By Löwdin's projections, Sb's p orbital along the axis of Vzz holds 0.58 electrons, and the two across it 0.58 each on average. These counts move charge from anions to cations, so they compare only between sites with like neighbours, and to about 0.03 electron. In our tests an imbalance of under 0.2 electron followed the gradient poorly.", "The remaining notes are on the crystal's structure and ground state.", "The crystal lies 23 meV per atom above another structure of this formula, one from OQMD in space group P2_1/c."]}, "run_times": {"this_property": ["r²SCAN single point with electric field gradients (12 atoms, 256 k-points): 12 s on 4 vCPUs (AMD EPYC).", "r²SCAN single point (12 atoms, 256 k-points): 15 s on 4 vCPUs (AMD EPYC).", "Together these used 1.8 vCPU-minutes."]}}